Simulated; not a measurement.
{"formula": "Ir3In2Sn2", "space_group": "C2/m", "property": "Bader charges", "method": {"name": "r²SCAN, with Bader's analysis of the density", "program": "our DFT code", "known_error": "In our tests on over 100 crystals, our DFT code's and VASP's mean charges of an element differed by 0.01 e in the median, and by about 0.3 e at most, in perchlorates, where our DFT code's match a calculation with all the electrons."}, "notes": ["Sites are numbered by element in the order of the structure's list, and are given only where an element's atoms differ by 0.05 e or more.", "A Bader charge is not an oxidation state: in a salt it's usually smaller, and in an alloy it also counts how the atoms share the space.", "Our own script averages the atoms' charges, and gives any maximum of the density on a bond between two like atoms of a non-metal or metalloid to those atoms.", "Electrons between the atoms, as in an electride, count as an atom's unless the density has a maximum there.", "The values leave out spin–orbit coupling."], "structure": {"cell": {"a": 12.616, "b": 4.229, "c": 5.516, "beta": 107.25}, "sites": [["Ir", "2a", 0, 0, 0], ["Ir", "4i", 0.2161, 0, 0.3474], ["In", "4i", 0.1773, 0, 0.8251], ["Sn", "4i", 0.4352, 0, 0.6864]], "relaxed_in": "r²SCAN", "starting_structure": "a calculated one from the Alexandria database"}, "values": {"mean_charges_e": {"Ir": -0.9, "In": 0.73, "Sn": 0.62}, "charges_of_unlike_sites_e": {"Ir1": -1.0, "Ir2": -0.86}, "mean_basin_volumes_Å3": {"Ir": 21.2, "In": 18.2, "Sn": 20.2}}, "ground_state": {"method": "r²SCAN", "program": "our DFT code", "energy_above_hull_meV_per_atom": 114, "magnetic_order": "none"}, "run_times": {"this_property": ["Our DFT code, r²SCAN single point with Bader charges (7 atoms, 720 k-points): 15 s on 16 vCPUs (AMD EPYC)."]}}